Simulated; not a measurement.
{"formula": "Ag3Zn5", "space_group": "Cmmm", "property": "optical response and colour of a metal", "method": {"name": "r²SCAN", "program": "dft", "known_error": "In our tests on 21 metals, its reflectance near 633 nm missed the measured one by 4 percentage points in the median, but by 19 to 28 in copper, TiN and AuAl₂, and in an earlier test by 38 in VN."}, "notes": ["The spectrum is that of independent particles, without local fields or spin–orbit coupling. The free electrons' damping isn't calculated, but taken as 0.1 eV. The transitions between bands are smeared by 0.1 eV, and their lifetimes, which would smooth peaks and dips, are left out.", "A reflectance is a flat surface's at normal incidence, and the colour is that of its mirror reflection in daylight. They and ε are means over polarisations. The film is free-standing and has that mean ε, and the sunlight is AM1.5G. The sphere is far smaller than the wavelength, and a value for a range is a mean over photon energy.", "r²SCAN puts the filled d bands of Ag too high, so any transitions from them begin too low, in a true metal by some tenths of an eV.", "The lowest plasmon is taken as the first energy at which ε₁ rises through zero with an ε₂ under 2, or under 5 if that zero is sharp. The strongest peak of energy loss can lie far higher. Over 8 eV ε₁ often grazes zero, so the plasmon can be many eV wide, and another zero could have counted. Its energy hasn't been tested against measurement."], "values": {"unscreened_plasma_energy_of_free_electrons_eV": 9.07, "least_unscreened_plasma_energy_over_polarisations_eV": 8.71, "polarisation_of_plasmon_and_onset": "none, as they are those of the mean ε", "lowest_plasmon_eV": 10.36, "interband_onset_eV": null, "reflectance_percent": {"450 nm": 75, "550 nm": 76, "633 nm": 78, "650 nm": 78}, "permittivity_at_633_nm": {"ε1": -21, "ε2": 17}, "interband_ε2": {"0.5 eV": 43, "0.75 eV": 18, "1 eV": 14, "1.25 eV": 20, "1.5 eV": 20, "2 eV": 16, "3 eV": 7.2, "5 eV": 2.6}, "plasmonic_quality_−ε1/ε2_at_633_nm": 1.2, "colour_CIELAB": {"L*": 90, "a*": 1, "b*": 1, "C*": 1}, "sunlight_absorbed_by_an_opaque_piece_percent": 18, "daylight_through_a_10_nm_film_percent": 22, "width_of_hyperbolic_range_eV": 0.0, "absorption_of_a_small_sphere_in_water_um2_per_um3": {"400 to 700 nm": 11, "700 to 1350 nm": 2.1}, "mean_interband_ε2_from_800_to_2500_nm": 21}, "structure": {"cell": {"a": 7.614, "b": 7.983, "c": 3.998}, "sites": [["Ag", "2a", 0, 0, 0], ["Ag", "4j", 0, 0.2604, 0.5], ["Zn", "2b", 0.5, 0, 0], ["Zn", "4e", 0.25, 0.25, 0], ["Zn", "4h", 0.2457, 0, 0.5]], "relaxed_in": "r²SCAN", "starting_structure": "a calculated one from the Alexandria database"}, "ground_state": {"method": "r²SCAN", "program": "dft", "energy_above_hull_meV_per_atom": 35, "magnetic_order": "none"}, "notes_on_the_results": {"notes": ["The free electrons' plasma energy is 9.07 eV (9.3 along a, 8.7 along b and 9.2 along c). With the transitions between bands, the lowest plasmon lies at 10.36 eV, where the mean ε₁ rises through zero and ε₂, with the free electrons' part, is 1.5.", "Up to 8 eV, the mean ε₂ of the transitions between bands has a local peak of 21 at 1.4 eV. It is already over 1 at 0.3 eV, the lowest energy that is looked at, so no onset is given. A clear window, in which it stays under 1 just above the plasmon, is looked for only where the plasmon lies under 5 eV.", "Between 0.5 and 5 eV, a small sphere of it in water absorbs with its most prominent peak at 4.84 eV, where its cross-section for each volume is 201 μm² per μm³ and ε is −3.2 + 2.0i for the polarisation that absorbs most. The sphere's plasmon needs ε₁ near −3.5 and a small ε₂."]}, "run_times": {"this_property": ["r²SCAN single point with independent-particle optics (8 atoms, 512 k-points, 98 bands, k·p interpolation between the k-points): 78 s on 4 vCPUs (Intel Xeon)."]}}